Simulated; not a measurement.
{"formula": "Pb3O2(SO4)", "space_group": "Cmcm", "property": "electronic permittivity and Born charges", "method": {"name": "HSE06 perturbation theory, with the ions held, on the structure from r²SCAN+rVV10", "program": "dft", "known_error": "In our tests of HSE06 on 19 crystals without moments, the electronic permittivity was typically 2% from the measured one, and at worst 35% too low."}, "notes": ["The indices and the reflectance, at normal incidence, hold well below the gap and above the vibrations, and the polarisability is by Clausius and Mossotti's relation. A single permittivity is a mean over directions, and the single index and the reflectance follow from the mean electronic permittivity. The principal indices are listed lowest first, and the birefringence is their spread.", "Tensors have x along a and y in the plane of a and b, and a Born tensor is that of the atom at its site's listed position, with a row for each direction of the field. An element's sites are numbered in the structure's order.", "The values leave out spin–orbit coupling.", "The remaining notes are on the crystal's structure and ground state.", "The gap in r²SCAN+rVV10 is typically 20 to 30% too narrow, by our tests.", "With spin–orbit coupling a gap in r²SCAN+rVV10 is usually too narrow, so it needn't be nearer the real one than the gap without."], "caution": "Some of these results are doubtful; see the notes after them.", "structure": {"cell": {"a": 10.247, "b": 11.634, "c": 5.872}, "sites": [["Pb", "4c", 0, 0.1067, 0.25], ["Pb", "8g", 0.2439, 0.3949, 0.25], ["S", "4c", 0, 0.6363, 0.25], ["O", "8e", 0.1418, 0, 0], ["O", "8f", 0, 0.2922, 0.5434], ["O", "8g", 0.1197, 0.5635, 0.25]], "relaxed_in": "r²SCAN+rVV10", "starting_structure": "a calculated one from the Materials Project"}, "values": {"electronic_permittivity": 3.76, "refractive_index": 1.94, "principal_refractive_indices": [1.913, 1.924, 1.981], "birefringence": 0.068, "reflectance_below_the_gap": 0.102, "electronic_polarisability_Å3_per_formula_unit": 20.0, "electronic_permittivity_tensor": [[3.7, 0, 0], [0, 3.66, 0], [0, 0, 3.92]], "born_charges_e": [{"site": "Pb1", "mean": 2.96, "tensor": [[2.65, 0, 0], [0, 2.69, 0], [0, 0, 3.54]]}, {"site": "Pb2", "mean": 2.79, "tensor": [[2.79, 0.33, 0], [0.43, 2.57, 0], [0, 0, 3.02]]}, {"site": "S", "mean": 4.32, "tensor": [[4.96, 0, 0], [0, 3.93, 0], [0, 0, 4.07]]}, {"site": "O1", "mean": -2.52, "tensor": [[-2.39, 0, 0], [0, -1.88, 0.13], [0, 0.44, -3.28]]}, {"site": "O2", "mean": -1.88, "tensor": [[-1.45, 0, 0], [0, -1.93, -0.75], [0, -0.79, -2.27]]}, {"site": "O3", "mean": -2.03, "tensor": [[-2.76, 1.39, 0], [1.3, -2.08, 0], [0, 0, -1.27]]}]}, "ground_state": {"method": "r²SCAN+rVV10", "program": "dft", "energy_above_hull_meV_per_atom": 49, "magnetic_order": "none"}, "notes_on_the_results": {"notes": ["Those differ slightly, which adds to the error of any difference between the runs, and can by itself fail a check.", "The field's k-mesh was a little too coarse. So HSE06's response is corrected by two thirds of the change that r²SCAN shows from that mesh to a converged one, since HSE06's electronic permittivity changed by about that share in our tests. Uncorrected, the mean electronic permittivity is 3.71.", "The structure's stability wasn't tested in HSE06. In r²SCAN+rVV10 a vibration at Γ is imaginary, at 105i cm⁻¹.", "The remaining notes are on the crystal's structure and ground state.", "Another structure of this formula, a measured one (COD 8103588) in space group P2_1/m, lies 44 meV per atom below the crystal."]}, "run_times": {"this_property": ["HSE06 single point (20 atoms, 8 k-points): 18 s on 16 vCPUs (Intel Xeon).", "HSE06 DFPT permittivity and Born charges with their ground state (20 atoms, 8 k-points): 6.7 min on 16 vCPUs (Intel Xeon).", "r²SCAN DFPT permittivity and Born charges with their ground state (20 atoms, 8 k-points): 3.8 min on 4 vCPUs (Intel Xeon).", "r²SCAN DFPT permittivity and Born charges with their ground state (20 atoms, 32 k-points, further k-points of its own for the field's response): 20 s on 16 vCPUs (Intel Xeon).", "Together these used 2.2 vCPU-hours."]}}